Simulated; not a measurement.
{"formula": "LaP7", "space_group": "P2_1/c", "property": "infrared spectrum", "method": {"name": "r²SCAN, from the harmonic vibrations at Γ and the Born charges", "program": "dft", "known_error": "In our tests of r²SCAN on 200 measured infrared and Raman lines of 41 crystals, half of the frequencies were within 1.6% and nine in ten within 7%, soft ones worst, but no intensity was compared with a measurement."}, "notes": ["By symmetry, the optical modes are 24Ag + 24Bg, seen in Raman spectra alone; and 23Au + 22Bu, seen in infrared spectra alone.", "Only a few kinds of bond are examined in naming a mode's motion, so it may also stretch others.", "The lines are at their harmonic, transverse frequencies. Stability away from Γ wasn't calculated. Intensities are areas, averaged over directions and for a mole of the formula as it's written. A relative one has the largest as 100, and is null where symmetry forbids the line. Brackets give the direction of the field that is absorbed. Only the main shares of the kinetic energy are given."], "structure": {"cell": {"a": 7.047, "b": 11.763, "c": 10.342, "beta": 129.55}, "sites": [["La", "4e", 0.1136, 0.1511, 0.2159], ["P", "4e", 0.1629, 0.0113, 0.5089], ["P", "4e", 0.2682, 0.6002, 0.6802], ["P", "4e", 0.2874, 0.7195, 0.2493], ["P", "4e", 0.2966, 0.6613, 0.0493], ["P", "4e", 0.3146, 0.0353, 0.9094], ["P", "4e", 0.3163, 0.189, 0.0286], ["P", "4e", 0.3621, 0.1136, 0.7375]], "relaxed_in": "r²SCAN", "starting_structure": "a calculated one from the Materials Project"}, "values": {"infrared_active_lines": 45, "strongest_line_cm-1": 137, "its_intensity_km_per_mol": 123, "total_intensity_km_per_mol": 1033, "highest_polar_longitudinal_frequency_cm-1": 486, "lines": [{"frequency_cm-1": 73, "symmetry": "Ag", "relative_intensity": null, "raman_active": true, "kinetic_energy": "La 63%, P 37%"}, {"frequency_cm-1": 77, "symmetry": "Ag", "relative_intensity": null, "raman_active": true, "kinetic_energy": "La 73%, P 27%"}, {"frequency_cm-1": 82, "symmetry": "Au (∥ b)", "relative_intensity": 0, "raman_active": false, "kinetic_energy": "P 53%, La 47%"}, {"frequency_cm-1": 91, "symmetry": "Ag", "relative_intensity": null, "raman_active": true, "kinetic_energy": "La 95%"}, {"frequency_cm-1": 93, "symmetry": "Bg", "relative_intensity": null, "raman_active": true, "kinetic_energy": "La 85%"}, {"frequency_cm-1": 94, "symmetry": "Au (∥ b)", "relative_intensity": 0, "raman_active": false, "kinetic_energy": "La 64%, P 36%"}, {"frequency_cm-1": 96, "symmetry": "Bu (⊥ b)", "relative_intensity": 0, "raman_active": false, "kinetic_energy": "La 93%"}, {"frequency_cm-1": 96, "symmetry": "Bg", "relative_intensity": null, "raman_active": true, "kinetic_energy": "La 95%"}, {"frequency_cm-1": 104, "symmetry": "Au (∥ b)", "relative_intensity": 2, "raman_active": false, "kinetic_energy": "P 59%, La 41%"}, {"frequency_cm-1": 107, "symmetry": "Bg", "relative_intensity": null, "raman_active": true, "kinetic_energy": "La 86%"}, {"frequency_cm-1": 108, "symmetry": "Bu (⊥ b)", "relative_intensity": 5, "raman_active": false, "kinetic_energy": "P 89%"}, {"frequency_cm-1": 117, "symmetry": "Bu (⊥ b)", "relative_intensity": 27, "raman_active": false, "kinetic_energy": "P 57%, La 43%"}, {"frequency_cm-1": 119, "symmetry": "Au (∥ b)", "relative_intensity": 39, "raman_active": false, "kinetic_energy": "P 64%, La 36%"}, {"frequency_cm-1": 122, "symmetry": "Ag", "relative_intensity": null, "raman_active": true, "kinetic_energy": "P 74%, La 26%"}, {"frequency_cm-1": 125, "symmetry": "Au (∥ b)", "relative_intensity": 37, "raman_active": false, "kinetic_energy": "P 79%, La 21%"}, {"frequency_cm-1": 130, "symmetry": "Bu (⊥ b)", "relative_intensity": 2, "raman_active": false, "kinetic_energy": "P 97%"}, {"frequency_cm-1": 131, "symmetry": "Au (∥ b)", "relative_intensity": 2, "raman_active": false, "kinetic_energy": "P 74%, La 26%"}, {"frequency_cm-1": 137, "symmetry": "Bg", "relative_intensity": null, "raman_active": true, "kinetic_energy": "P 92%"}, {"frequency_cm-1": 137, "symmetry": "Ag", "relative_intensity": null, "raman_active": true, "kinetic_energy": "P 83%, La 17%"}, {"frequency_cm-1": 137, "symmetry": "Bu (⊥ b)", "relative_intensity": 100, "raman_active": false, "kinetic_energy": "P 60%, La 40%"}, {"frequency_cm-1": 137, "symmetry": "Bg", "relative_intensity": null, "raman_active": true, "kinetic_energy": "P 92%"}, {"frequency_cm-1": 147, "symmetry": "Au (∥ b)", "relative_intensity": 4, "raman_active": false, "kinetic_energy": "P 95%"}, {"frequency_cm-1": 148, "symmetry": "Ag", "relative_intensity": null, "raman_active": true, "kinetic_energy": "P 99%"}, {"frequency_cm-1": 151, "symmetry": "Bu (⊥ b)", "relative_intensity": 21, "raman_active": false, "kinetic_energy": "P 91%"}, {"frequency_cm-1": 159, "symmetry": "Au (∥ b)", "relative_intensity": 2, "raman_active": false, "kinetic_energy": "P 92%"}, {"frequency_cm-1": 160, "symmetry": "Bg", "relative_intensity": null, "raman_active": true, "kinetic_energy": "P 95%"}, {"frequency_cm-1": 165, "symmetry": "Bu (⊥ b)", "relative_intensity": 11, "raman_active": false, "kinetic_energy": "P 96%"}, {"frequency_cm-1": 171, "symmetry": "Bu (⊥ b)", "relative_intensity": 56, "raman_active": false, "kinetic_energy": "P 93%"}, {"frequency_cm-1": 172, "symmetry": "Bg", "relative_intensity": null, "raman_active": true, "kinetic_energy": "P 97%"}, {"frequency_cm-1": 173, "symmetry": "Ag", "relative_intensity": null, "raman_active": true, "kinetic_energy": "P 94%"}, {"frequency_cm-1": 176, "symmetry": "Au (∥ b)", "relative_intensity": 2, "raman_active": false, "kinetic_energy": "P 97%"}, {"frequency_cm-1": 184, "symmetry": "Bu (⊥ b)", "relative_intensity": 21, "raman_active": false, "kinetic_energy": "P 97%"}, {"frequency_cm-1": 191, "symmetry": "Ag", "relative_intensity": null, "raman_active": true, "kinetic_energy": "P 100%"}, {"frequency_cm-1": 194, "symmetry": "Bg", "relative_intensity": null, "raman_active": true, "kinetic_energy": "P 98%"}, {"frequency_cm-1": 199, "symmetry": "Au (∥ b)", "relative_intensity": 18, "raman_active": false, "kinetic_energy": "P 99%"}, {"frequency_cm-1": 203, "symmetry": "Ag", "relative_intensity": null, "raman_active": true, "kinetic_energy": "P 94%"}, {"frequency_cm-1": 204, "symmetry": "Bu (⊥ b)", "relative_intensity": 31, "raman_active": false, "kinetic_energy": "P 99%"}, {"frequency_cm-1": 208, "symmetry": "Bg", "relative_intensity": null, "raman_active": true, "kinetic_energy": "P 98%"}, {"frequency_cm-1": 212, "symmetry": "Au (∥ b)", "relative_intensity": 19, "raman_active": false, "kinetic_energy": "P 99%"}, {"frequency_cm-1": 213, "symmetry": "Bg", "relative_intensity": null, "raman_active": true, "kinetic_energy": "P 98%"}, {"frequency_cm-1": 213, "symmetry": "Ag", "relative_intensity": null, "raman_active": true, "kinetic_energy": "P 96%"}, {"frequency_cm-1": 220, "symmetry": "Bu (⊥ b)", "relative_intensity": 2, "raman_active": false, "kinetic_energy": "P 100%"}, {"frequency_cm-1": 221, "symmetry": "Au (∥ b)", "relative_intensity": 12, "raman_active": false, "kinetic_energy": "P 98%"}, {"frequency_cm-1": 229, "symmetry": "Bu (⊥ b)", "relative_intensity": 75, "raman_active": false, "kinetic_energy": "P 96%"}, {"frequency_cm-1": 233, "symmetry": "Ag", "relative_intensity": null, "raman_active": true, "kinetic_energy": "P 98%"}, {"frequency_cm-1": 239, "symmetry": "Bg", "relative_intensity": null, "raman_active": true, "kinetic_energy": "P 100%"}, {"frequency_cm-1": 240, "symmetry": "Au (∥ b)", "relative_intensity": 4, "raman_active": false, "kinetic_energy": "P 97%"}, {"frequency_cm-1": 246, "symmetry": "Bg", "relative_intensity": null, "raman_active": true, "kinetic_energy": "P 98%"}, {"frequency_cm-1": 252, "symmetry": "Ag", "relative_intensity": null, "raman_active": true, "kinetic_energy": "P 99%"}, {"frequency_cm-1": 252, "symmetry": "Bu (⊥ b)", "relative_intensity": 17, "raman_active": false, "kinetic_energy": "P 98%"}, {"frequency_cm-1": 256, "symmetry": "Ag", "relative_intensity": null, "raman_active": true, "kinetic_energy": "P 97%"}, {"frequency_cm-1": 264, "symmetry": "Bg", "relative_intensity": null, "raman_active": true, "kinetic_energy": "P 99%"}, {"frequency_cm-1": 265, "symmetry": "Au (∥ b)", "relative_intensity": 27, "raman_active": false, "kinetic_energy": "P 99%"}, {"frequency_cm-1": 272, "symmetry": "Au (∥ b)", "relative_intensity": 0, "raman_active": false, "kinetic_energy": "P 100%"}, {"frequency_cm-1": 278, "symmetry": "Bu (⊥ b)", "relative_intensity": 60, "raman_active": false, "kinetic_energy": "P 99%"}, {"frequency_cm-1": 291, "symmetry": "Ag", "relative_intensity": null, "raman_active": true, "kinetic_energy": "P 99%"}, {"frequency_cm-1": 301, "symmetry": "Bg", "relative_intensity": null, "raman_active": true, "kinetic_energy": "P 99%"}, {"frequency_cm-1": 375, "symmetry": "Ag", "relative_intensity": null, "raman_active": true, "kinetic_energy": "P 100%", "motion": "stretches P–P"}, {"frequency_cm-1": 377, "symmetry": "Bg", "relative_intensity": null, "raman_active": true, "kinetic_energy": "P 100%", "motion": "stretches P–P"}, {"frequency_cm-1": 388, "symmetry": "Bu (⊥ b)", "relative_intensity": 6, "raman_active": false, "kinetic_energy": "P 100%", "motion": "stretches P–P"}, {"frequency_cm-1": 389, "symmetry": "Au (∥ b)", "relative_intensity": 1, "raman_active": false, "kinetic_energy": "P 100%", "motion": "stretches P–P"}, {"frequency_cm-1": 396, "symmetry": "Bg", "relative_intensity": null, "raman_active": true, "kinetic_energy": "P 100%", "motion": "stretches P–P"}, {"frequency_cm-1": 400, "symmetry": "Ag", "relative_intensity": null, "raman_active": true, "kinetic_energy": "P 100%", "motion": "stretches P–P"}, {"frequency_cm-1": 408, "symmetry": "Au (∥ b)", "relative_intensity": 2, "raman_active": false, "kinetic_energy": "P 100%", "motion": "stretches P–P"}, {"frequency_cm-1": 408, "symmetry": "Bu (⊥ b)", "relative_intensity": 63, "raman_active": false, "kinetic_energy": "P 100%", "motion": "stretches P–P"}, {"frequency_cm-1": 417, "symmetry": "Bg", "relative_intensity": null, "raman_active": true, "kinetic_energy": "P 100%", "motion": "stretches P–P"}, {"frequency_cm-1": 422, "symmetry": "Ag", "relative_intensity": null, "raman_active": true, "kinetic_energy": "P 100%", "motion": "stretches P–P"}, {"frequency_cm-1": 426, "symmetry": "Au (∥ b)", "relative_intensity": 49, "raman_active": false, "kinetic_energy": "P 100%", "motion": "stretches P–P"}, {"frequency_cm-1": 426, "symmetry": "Ag", "relative_intensity": null, "raman_active": true, "kinetic_energy": "P 100%", "motion": "stretches P–P"}, {"frequency_cm-1": 427, "symmetry": "Bg", "relative_intensity": null, "raman_active": true, "kinetic_energy": "P 100%", "motion": "stretches P–P"}, {"frequency_cm-1": 427, "symmetry": "Bu (⊥ b)", "relative_intensity": 1, "raman_active": false, "kinetic_energy": "P 100%", "motion": "stretches P–P"}, {"frequency_cm-1": 430, "symmetry": "Bu (⊥ b)", "relative_intensity": 32, "raman_active": false, "kinetic_energy": "P 100%", "motion": "stretches P–P"}, {"frequency_cm-1": 432, "symmetry": "Bg", "relative_intensity": null, "raman_active": true, "kinetic_energy": "P 100%", "motion": "stretches P–P"}, {"frequency_cm-1": 433, "symmetry": "Au (∥ b)", "relative_intensity": 0, "raman_active": false, "kinetic_energy": "P 100%", "motion": "stretches P–P"}, {"frequency_cm-1": 435, "symmetry": "Ag", "relative_intensity": null, "raman_active": true, "kinetic_energy": "P 100%", "motion": "stretches P–P"}, {"frequency_cm-1": 438, "symmetry": "Au (∥ b)", "relative_intensity": 0, "raman_active": false, "kinetic_energy": "P 100%", "motion": "stretches P–P"}, {"frequency_cm-1": 441, "symmetry": "Bu (⊥ b)", "relative_intensity": 22, "raman_active": false, "kinetic_energy": "P 100%", "motion": "stretches P–P"}, {"frequency_cm-1": 442, "symmetry": "Bg", "relative_intensity": null, "raman_active": true, "kinetic_energy": "P 100%", "motion": "stretches P–P"}, {"frequency_cm-1": 443, "symmetry": "Bu (⊥ b)", "relative_intensity": 7, "raman_active": false, "kinetic_energy": "P 100%", "motion": "stretches P–P"}, {"frequency_cm-1": 444, "symmetry": "Au (∥ b)", "relative_intensity": 0, "raman_active": false, "kinetic_energy": "P 100%", "motion": "stretches P–P"}, {"frequency_cm-1": 445, "symmetry": "Ag", "relative_intensity": null, "raman_active": true, "kinetic_energy": "P 100%", "motion": "stretches P–P"}, {"frequency_cm-1": 457, "symmetry": "Bg", "relative_intensity": null, "raman_active": true, "kinetic_energy": "P 100%", "motion": "stretches P–P"}, {"frequency_cm-1": 458, "symmetry": "Ag", "relative_intensity": null, "raman_active": true, "kinetic_energy": "P 100%", "motion": "stretches P–P"}, {"frequency_cm-1": 465, "symmetry": "Bg", "relative_intensity": null, "raman_active": true, "kinetic_energy": "P 100%", "motion": "stretches P–P"}, {"frequency_cm-1": 468, "symmetry": "Ag", "relative_intensity": null, "raman_active": true, "kinetic_energy": "P 100%", "motion": "stretches P–P"}, {"frequency_cm-1": 475, "symmetry": "Au (∥ b)", "relative_intensity": 10, "raman_active": false, "kinetic_energy": "P 100%", "motion": "stretches P–P"}, {"frequency_cm-1": 475, "symmetry": "Bu (⊥ b)", "relative_intensity": 4, "raman_active": false, "kinetic_energy": "P 100%", "motion": "stretches P–P"}, {"frequency_cm-1": 482, "symmetry": "Bg", "relative_intensity": null, "raman_active": true, "kinetic_energy": "P 100%", "motion": "stretches P–P"}, {"frequency_cm-1": 483, "symmetry": "Au (∥ b)", "relative_intensity": 5, "raman_active": false, "kinetic_energy": "P 100%", "motion": "stretches P–P"}, {"frequency_cm-1": 485, "symmetry": "Bu (⊥ b)", "relative_intensity": 41, "raman_active": false, "kinetic_energy": "P 100%", "motion": "stretches P–P"}, {"frequency_cm-1": 487, "symmetry": "Ag", "relative_intensity": null, "raman_active": true, "kinetic_energy": "P 100%", "motion": "stretches P–P"}, {"frequency_cm-1": 493, "symmetry": "Ag", "relative_intensity": null, "raman_active": true, "kinetic_energy": "P 100%", "motion": "stretches P–P"}, {"frequency_cm-1": 493, "symmetry": "Bg", "relative_intensity": null, "raman_active": true, "kinetic_energy": "P 100%", "motion": "stretches P–P"}]}, "ground_state": {"method": "r²SCAN", "program": "dft", "energy_above_hull_meV_per_atom": 0, "magnetic_order": "none"}, "notes_on_the_results": {"notes": ["The Born charges, as means over directions and each element's atoms, are 3.69 for La and −0.53 for P. A line's dipole needn't follow from the mean Born charges, since their principal values run from −1.97 to 1.28 for P.", "The remaining notes are on the crystal's structure and ground state.", "At its size, the gap in r²SCAN is typically 20 to 40% too narrow, by our tests, and can be under half the real one."]}, "run_times": {"this_property": ["r²SCAN DFPT Γ-point phonons, permittivity and Born charges with their ground state (32 atoms, 36 k-points, further k-points of its own for the field's response): 3.2 min on 16 vCPUs (AMD EPYC)."]}}